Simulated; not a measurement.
{"formula": "LaIrPdSi2", "space_group": "I-4m2", "property": "Bader charges", "method": {"name": "r²SCAN, with Bader's analysis of the density", "program": "our DFT code", "known_error": "In our tests on over 100 crystals, our DFT code's and VASP's mean charges of an element differed by 0.01 e in the median, and by about 0.3 e at most, in perchlorates, where our DFT code's match a calculation with all the electrons."}, "notes": ["A Bader charge is not an oxidation state: in a salt it's usually smaller, and in an alloy it also counts how the atoms share the space.", "Our own script averages the atoms' charges, and gives any maximum of the density on a bond between two like atoms of a non-metal or metalloid to those atoms.", "Electrons between the atoms, as in an electride, count as an atom's unless the density has a maximum there.", "The values leave out spin–orbit coupling."], "values": {"mean_charges_e": {"La": 1.57, "Ir": -1.41, "Pd": -0.7, "Si": 0.27}, "mean_basin_volumes_Å3": {"La": 20.1, "Ir": 22.2, "Pd": 18.0, "Si": 14.6}}, "structure": {"cell": {"a": 4.19, "c": 10.201}, "sites": [["La", "2a", 0, 0, 0], ["Ir", "2c", 0, 0.5, 0.25], ["Pd", "2d", 0, 0.5, 0.75], ["Si", "4e", 0, 0, 0.3751]], "relaxed_in": "r²SCAN", "starting_structure": "a calculated one from the Open Quantum Materials Database"}, "ground_state": {"method": "r²SCAN", "program": "our DFT code", "energy_above_hull_meV_per_atom": 72, "magnetic_order": "none"}, "run_times": {"this_property": ["Our DFT code, r²SCAN single point with Bader charges (5 atoms, 972 k-points): 21 s on 4 vCPUs (AMD EPYC)."]}}